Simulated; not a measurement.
{"title": "NF₂• taking H from (*Ge)₃GeH, on Ge(111), with one H on each top Ge atom", "sort": "abstraction by a radical", "process": "chemical etching, by neutral molecules or atoms in a vacuum, with no ions, light or solvent", "equation": "(*Ge)₃GeH + NF₂(g) → (*Ge)₃Ge• + NHF₂(g)", "notation": "A star marks an atom that is bound to the rest of the solid, a dot a dangling bond, and (g) one molecule or atom in the gas.", "surface": "Ge(111), with one H on each top Ge atom.", "molecules": ["NF₂, nitrogen difluoride"], "series": [{"series": "A radical takes an atom from the surface (the surface: Ge(111), with one H on each top Ge atom; the site: 1; the bond: to H; the atom's end groups: H; the atom's bonds to the solid: 3)", "what_changes": "the etchant", "here": "NF₂"}, {"series": "A radical takes an atom from the surface (the etchant: NF₂; the atom's end groups: H; the atom's bonds to the solid: 3; the kind of bond: an end group's)", "what_changes": "the surface and its site", "here": "Ge(111), with one H on each top Ge atom; site 1; (*Ge)₃GeH; bond to H"}], "method": {"slab": "The slab was cut from the bulk crystal, with 3 bilayers and an H-capped back. The lowest bilayer and its H are held. For this record DFT relaxed all but the 27 held atoms of the slab's 72 (Ge₅₄H₁₈), in a periodic cell of 12.00 by 12.00 Å at 120° (1.25 nm²) that is 25 Å high. The cell's sides and the held atoms' places were set beforehand, with our DFT code, another plane-wave PAW code.", "dft": "Plane-wave PAW DFT in VASP 6.6.1, with a cutoff of 500 eV, a 2×2 mesh of k-points shifted from Γ by 0.5 and 0.5 of a step, Gaussian smearing of 0.01 eV and a dipole correction. Each gas is one molecule in a box, at the same cutoff. The PAW datasets are VASP's F_GW_new, Ge_GW, Ge_d, H_GW and N_GW_new, whose projectors are applied in real space on slabs. Of an element's two, the one with the d shell as valence is for its atoms in the bonds that the search named, those that leave, those bound to N, O or F before the step, and a gas's. Structures were converged on r²SCAN+rVV10's own forces, to 0.03 eV/Å unless a doubt says otherwise, by our optimiser, in which a learned potential only chooses the next point. Each energy is then a single point from a fresh start, with its total moment held at a whole number. Where a closed shell on a slab had orbitals that polarise easily, or a narrow gap, a start with opposed moments was tried too, and a triplet if that won, if the gap was narrow or, in r²SCAN+rVV10, if one atom had filled and empty levels close together. A molecule with a small gap was tried at other total moments. Other methods began from r²SCAN+rVV10's moments, and on a slab kept an open shell's total. The lowest state is given, and that search can miss a lower one. The values in HSE06-D3(BJ), rev-vdW-DF2 and RPBE are such single points on r²SCAN+rVV10's structures, and not those methods' own minima or saddles. RPBE has no dispersion term, so can put a state that dispersion binds, as it does a large adsorbed molecule, far too high. Short launches in RPBE start each run, seed its spins, and print the charges of r²SCAN+rVV10's orbitals, which they then hold still. Their energies and forces, of which VASP can warn, aren't used. HSE06's exact exchange is on VASP's coarser grid (PRECFOCK = Fast), which by an estimate puts about 1% of such cases off by 0.02 to 0.05 eV, or over 10% of a small value.", "search": "Paths were searched with the potential PET-MAD (PET-MAD-S 1.6, learned from r²SCAN without spin), with D3(BJ) added. From 1 choice of reacting atoms it relaxed 80 poses with the bonds half made, tried to climb from 16 of them to saddles, and drove the bonds from 10 other starts, and found 10 paths, repeats included. 2 of the lowest paths were then tried in DFT. The record gives one that runs downhill from the gas if there is one, and otherwise the lowest, preferring those without side reactions. Each saddle has a negative curvature in DFT, and was followed down on both sides. A lower path, or another reaction altogether, may exist. Any barrier between the gas and the path's start wasn't searched for in DFT. Beside those counts, a second search from 34 new starts, with another learned potential, offered DFT one further path. The lowest product was also sought by a second search, from new starts.", "clusters": "A value “on a cluster” is the slab's in HSE06-D3(BJ), plus the named method's less HSE06-D3(BJ)'s on H10F2Ge4N, which is cut from each structure around the reacting atoms, with H on its 9 cut bonds. A gas is its own cluster. Those runs are PySCF's, all-electron and scalar-relativistic (X2C), with density fitting and no counterpoise correction. The functionals are in x2c-TZVPPall with added diffuse functions, and the VV10 and rVV10 terms are evaluated on densities that were converged without them. Whatever the cluster leaves out, such as most of a molecule's binding by dispersion, stays the hybrid's. As a test of the cut, the change from r²SCAN+rVV10 to HSE06-D3(BJ) in the barrier differs by 0.02 eV between cluster and slab, or 9% of that value. In six steps of deposition, ωB97M-V's values on a cluster lay a mean 0.07 eV (6%) from its values on the whole slab in our DFT code, mostly binding more, and 0.19 eV (25%) for one adsorption.", "zero_point_terms": "They are harmonic, from the vibrations of 8 atoms at and around the reacting bonds, with all the others held. DFT's are from central differences of 0.03 Å, which soften the turning of an X–H, so that a free H₂'s or HF's reads up to about 200i cm⁻¹. "}, "known_errors": ["For five abstractions of H from silanes and germane by H or Br atoms in the gas, whose measured activation energies are 0.03 to 0.22 eV, r²SCAN+rVV10 and HSE06-D3(BJ) gave no barrier, and CCSD(T) on r²SCAN+rVV10's paths was 67% too low, so all missed our mark. These checks, and any counts of repeated searches, are from calculations in our DFT code, another code. The quickest 26 of 28 steps that were searched afresh in both codes had the same sort of outcome, though in one a search found only a part of the path. Their r²SCAN+rVV10 barriers and other energies differed by a mean 0.018 eV (under 2%), and by at most 0.05 eV but for two reaction energies (0.13 and 0.28 eV), whose searches probably found different products. The other 2 weren't compared.", "In a random 44 steps with a whole barrier, a harder search from another seed moved that by a mean 0.04 eV (3%), and lowered no highest saddle by over 0.05 eV, but in two it found only a barrier 0.3 or 0.5 eV (5 or 48%) higher. Of eight with a partial or stray path, it lowered one by 1.05 eV (75% of those barriers' mean). Of 11 with no barrier, it gave a saddle in one. ", "Energies are electronic ones, extrapolated to no smearing, with no zero-point, thermal or entropy terms and no spin–orbit coupling. They hold for this slab and coverage, and the slab's size wasn't varied for this case."], "doubts": ["Semilocal DFT spreads an unpaired electron too widely, which usually lowers a radical's barriers, and can remove them."], "reacting_bonds": {"mechanism_searched": "The radical takes H from Ge, and leaves with it.", "site_and_mechanism": "directly", "bonds_to_form": ["N73–H64"], "bonds_to_break": ["Ge46–H64"]}, "outcome": "One saddle was found on the path.", "values": [{"quantity": "barrier", "definition": "The energy of the saddle less that of the path's start.", "eV": {"r²SCAN+rVV10": 0.23, "HSE06-D3(BJ)": 0.35, "rev-vdW-DF2": 0.1, "RPBE": 0.27, "ωB97M-V on a cluster": 0.5}, "agreement": "The slab's 3 methods with dispersion span 0.25 eV, or 109% of r²SCAN+rVV10's value.", "zero_point_term_to_add_eV": {"r²SCAN+rVV10": -0.05}}, {"quantity": "saddle's energy from the gas", "definition": "The energy of the saddle less that of the reactants apart. It's negative where the saddle lies below the gas's level.", "eV": {"r²SCAN+rVV10": 0.11, "HSE06-D3(BJ)": 0.26, "rev-vdW-DF2": 0.0, "RPBE": 0.34, "ωB97M-V on a cluster": 0.4}, "agreement": "The slab's 3 methods with dispersion span 0.26 eV, or 236% of r²SCAN+rVV10's value. RPBE, without dispersion, has the same sign as r²SCAN+rVV10.", "zero_point_term_to_add_eV": {"r²SCAN+rVV10": -0.04}}, {"quantity": "reverse barrier", "definition": "The energy of the saddle less that of the path's end.", "eV": {"r²SCAN+rVV10": 0.43, "HSE06-D3(BJ)": 0.61, "rev-vdW-DF2": 0.45, "RPBE": 0.47, "ωB97M-V on a cluster": 0.79}, "agreement": "The slab's 3 methods with dispersion span 0.18 eV, or 42% of r²SCAN+rVV10's value.", "zero_point_term_to_add_eV": {"r²SCAN+rVV10": -0.2}}, {"quantity": "largest rise", "definition": "Each method's own largest rise from one state to a later one, between the reactants and the products, among the states that it calculated. In r²SCAN+rVV10 it's from the path's end to the products apart.", "eV": {"r²SCAN+rVV10": 0.25, "HSE06-D3(BJ)": 0.35, "rev-vdW-DF2": 0.2, "RPBE": 0.34, "ωB97M-V on a cluster": 0.5}, "agreement": "The slab's 3 methods with dispersion span 0.15 eV, or 60% of r²SCAN+rVV10's value.", "zero_point_term_to_add_eV": {"r²SCAN+rVV10": 0.0}}, {"quantity": "adsorption energy", "definition": "The energy of the path's start less that of the reactants apart. It's negative where the gas binds, before it reacts. Only places near the reacting sites were searched.", "eV": {"r²SCAN+rVV10": -0.12, "HSE06-D3(BJ)": -0.09, "rev-vdW-DF2": -0.1, "RPBE": 0.08, "ωB97M-V on a cluster": -0.1}, "agreement": "The slab's 3 methods with dispersion agree on the sign, and span 0.03 eV, or 25% of r²SCAN+rVV10's value. RPBE, without dispersion, has the opposite sign to r²SCAN+rVV10.", "zero_point_term_to_add_eV": {"r²SCAN+rVV10": 0.02}}, {"quantity": "reaction energy", "definition": "The energy of the products apart less that of the reactants apart. It's negative where the step releases energy. The surface after was relaxed from this path's end, and may not be in its lowest form.", "eV": {"r²SCAN+rVV10": -0.07, "HSE06-D3(BJ)": -0.15, "rev-vdW-DF2": -0.25, "RPBE": -0.23, "ωB97M-V on a cluster": -0.22}, "agreement": "The slab's 3 methods with dispersion agree on the sign, and span 0.18 eV. RPBE, without dispersion, has the same sign as r²SCAN+rVV10.", "zero_point_term_to_add_eV": {"r²SCAN+rVV10": 0.16}}, {"quantity": "reaction energy before anything leaves", "definition": "The energy of the path's end less that of the reactants apart.", "eV": {"r²SCAN+rVV10": -0.32, "HSE06-D3(BJ)": -0.35, "rev-vdW-DF2": -0.45, "RPBE": -0.13, "ωB97M-V on a cluster": -0.39}, "agreement": "The slab's 3 methods with dispersion agree on the sign, and span 0.13 eV, or 41% of r²SCAN+rVV10's value. RPBE, without dispersion, has the same sign as r²SCAN+rVV10.", "zero_point_term_to_add_eV": {"r²SCAN+rVV10": 0.16}}, {"quantity": "desorption energy of what leaves", "definition": "The energy of the products apart less that of the path's end. It includes the surface's relaxation afterwards, and no barrier to it was searched for.", "eV": {"r²SCAN+rVV10": 0.25, "HSE06-D3(BJ)": 0.2, "rev-vdW-DF2": 0.2, "RPBE": -0.1, "ωB97M-V on a cluster": 0.17}, "agreement": "The slab's 3 methods with dispersion agree on the sign, and span 0.05 eV, or 20% of r²SCAN+rVV10's value. RPBE, without dispersion, has the opposite sign to r²SCAN+rVV10.", "zero_point_term_to_add_eV": {"r²SCAN+rVV10": 0.0}}], "rate_constants": {"about": "log₁₀ of rates in s⁻¹ over one saddle at one site, by harmonic transition-state theory. Each takes its method's energies, and r²SCAN+rVV10's quantum vibrations of the atoms that the zero-point terms cover, with those under 50 cm⁻¹ raised to that. The spread is that of the methods with dispersion. It isn't the whole error, since tunnelling, other paths, anharmonic motion and the other atoms' entropy are left out. None is given where a barrier is too low for the theory, or from a molecule that the method binds by under 3kT. They haven't been checked against measurements, and aren't rates of growth or etching.", "tables": [{"of": "From the gas over the saddle. It's for a free site and an ideal gas at 1 Torr, and holds while adsorbed molecules mostly desorb again. None is given where they would mostly fill the site.", "rates": [{"celsius": 25, "log10_per_second": {"r²SCAN+rVV10": 0.5, "HSE06-D3(BJ)": -1.9, "rev-vdW-DF2": 2.5, "RPBE": -3.4, "ωB97M-V on a cluster": -4.4}, "spread_in_decades": 6.9}, {"celsius": 250, "log10_per_second": {"r²SCAN+rVV10": 1.5, "HSE06-D3(BJ)": 0.1, "rev-vdW-DF2": 2.6, "RPBE": -0.8, "ωB97M-V on a cluster": -1.3}, "spread_in_decades": 3.9}, {"celsius": 600, "log10_per_second": {"r²SCAN+rVV10": 2.2, "HSE06-D3(BJ)": 1.3, "rev-vdW-DF2": 2.8, "RPBE": 0.8, "ωB97M-V on a cluster": 0.5}, "spread_in_decades": 2.3}]}, {"of": "From the path's start over the saddle. The molecule can desorb instead, so this doesn't rank gases by how readily they react.", "rates": [{"celsius": 25, "log10_per_second": {"r²SCAN+rVV10": 8.7, "HSE06-D3(BJ)": null, "rev-vdW-DF2": 10.9, "RPBE": null, "ωB97M-V on a cluster": 4.2}}]}, {"of": "Backwards from the path's end over the saddle. The molecule can desorb instead, so this doesn't rank gases by how readily they react.", "rates": [{"celsius": 25, "log10_per_second": {"r²SCAN+rVV10": 8.1, "HSE06-D3(BJ)": 5.0, "rev-vdW-DF2": 7.7, "RPBE": null, "ωB97M-V on a cluster": 1.9}, "spread_in_decades": 6.2}, {"celsius": 250, "log10_per_second": {"r²SCAN+rVV10": 9.8, "HSE06-D3(BJ)": 8.1, "rev-vdW-DF2": 9.6, "RPBE": null, "ωB97M-V on a cluster": 6.4}, "spread_in_decades": 3.4}, {"celsius": 600, "log10_per_second": {"r²SCAN+rVV10": 10.9, "HSE06-D3(BJ)": null, "rev-vdW-DF2": null, "RPBE": null, "ωB97M-V on a cluster": null}}]}]}, "notes": ["A separate search over sites and conformers found no product of this equation alone that lies more than 0.05 eV below this path's.", "In the potential, 10 of the 10 paths that were found reached the product with no saddle."], "states": {"about": "All of these are r²SCAN+rVV10's, unless a key names another method. An atom's number is its place in the cell, and a bonded neighbour is any atom within about 1.3 times the sum of the covalent radii, which at a saddle can be a mere contact. Energies count from the surface before the step, with any arriving gas far away. An imaginary wavenumber is from DFT's curvature along a direction that the optimiser's model gave, so its size is roughly a lower limit. Stiff vibrations are the harmonic ones above 1300 cm⁻¹, of the atoms around the reacting bonds alone. An atom's moment is that within its Voronoi cell. A slab's gap and edges are those of the whole thin slab at its k-points, surface states and underside included, so they aren't the material's own. Those points omit Γ, so they can overstate even the slab's gap, and serve only to compare states. Where a molecule has no bound empty level, its LUMO is a state of its box. The dipole is the whole cell's, and is positive where its positive end is on top. Bader's charges are left out where their basins were doubtful, and on a slab with covalent bonds between like atoms, where their signs can mislead. Hirshfeld's are on another scale, and are usually several times smaller. ", "in_order": [{"state": "the surface before the step", "is": "a minimum", "lengths_Å": {"Ge46–H64": 1.54}, "stiff_vibrations_per_cm": [2041], "bonded_neighbours_Å": {"Ge46": "H64 1.54, Ge40 2.44, Ge39 2.44, Ge37 2.44", "H64": "Ge46 1.54"}, "hirshfeld_charges_e": {"Ge46": 0.05, "H64": -0.06}, "gap_eV": {"r²SCAN+rVV10": 1.49, "HSE06-D3(BJ)": 1.82}, "band_edges_from_the_vacuum_eV": {"r²SCAN+rVV10": {"highest_filled": -4.69, "lowest_empty": -3.21}, "HSE06-D3(BJ)": {"highest_filled": -4.88, "lowest_empty": -3.06}}, "dipole_e_Å": 0.0}, {"state": "the arriving gas", "is": "a molecule of NF₂", "bonded_neighbours_Å": {"N73": "F74 1.36, F75 1.36"}, "hirshfeld_charges_e": {"N73": 0.12}, "moments_muB": {"molecule": 1.0, "N73": 0.79}, "homo_lumo_gap_eV": {"r²SCAN+rVV10": 3.42, "HSE06-D3(BJ)": 5.02}}, {"state": "the path's start", "is": "a minimum", "energy_eV": -0.12, "lengths_Å": {"N73–H64": 2.8, "Ge46–H64": 1.54}, "stiff_vibrations_per_cm": [2054], "bonded_neighbours_Å": {"Ge46": "H64 1.54, Ge39 2.44, Ge37 2.44, Ge40 2.44", "H64": "Ge46 1.54", "N73": "F75 1.36, F74 1.36"}, "hirshfeld_charges_e": {"Ge46": 0.05, "H64": -0.07, "N73": 0.13}, "moments_muB": {"cell": 1.0, "N73": 0.79}, "gap_eV": {"r²SCAN+rVV10": 0.59, "HSE06-D3(BJ)": 1.2}, "dipole_e_Å": 0.02}, {"state": "the saddle", "is": "a saddle", "energy_eV": 0.11, "lengths_Å": {"N73–H64": 1.48, "Ge46–H64": 1.67}, "angles_deg": {"Ge46–H64–N73": 162}, "imaginary_wavenumber_per_cm": 935, "bonded_neighbours_Å": {"Ge46": "H64 1.67, Ge37 2.43, Ge39 2.43, Ge40 2.44", "H64": "Ge46 1.67", "N73": "F74 1.38, F75 1.39"}, "hirshfeld_charges_e": {"Ge46": 0.03, "H64": -0.03, "N73": 0.1}, "moments_muB": {"cell": 1.0, "N73": 0.5, "Ge46": 0.15}, "gap_eV": {"r²SCAN+rVV10": 0.46, "HSE06-D3(BJ)": 0.86}, "dipole_e_Å": -0.16}, {"state": "the path's end", "is": "a minimum", "energy_eV": -0.32, "lengths_Å": {"N73–H64": 1.05, "Ge46–H64": 2.51}, "stiff_vibrations_per_cm": [1343, 1463, 2989], "bonded_neighbours_Å": {"Ge46": "Ge37 2.43, Ge39 2.43, Ge40 2.44", "H64": "N73 1.05", "N73": "H64 1.05, F74 1.41, F75 1.41"}, "hirshfeld_charges_e": {"Ge46": 0.01, "H64": 0.07, "N73": 0.06}, "moments_muB": {"cell": 1.0, "Ge46": 0.45, "H64": 0.12}, "gap_eV": {"r²SCAN+rVV10": 0.44, "HSE06-D3(BJ)": 0.76}, "dipole_e_Å": -0.22}, {"state": "the surface after the step", "is": "a minimum", "bonded_neighbours_Å": {"Ge46": "Ge39 2.44, Ge40 2.44, Ge37 2.44"}, "hirshfeld_charges_e": {"Ge46": 0.01}, "moments_muB": {"cell": 1.0, "Ge46": 0.6}, "gap_eV": {"r²SCAN+rVV10": 0.56, "HSE06-D3(BJ)": 0.9}, "band_edges_from_the_vacuum_eV": {"r²SCAN+rVV10": {"highest_filled": -4.71, "lowest_empty": -4.15}, "HSE06-D3(BJ)": {"highest_filled": -4.88, "lowest_empty": -3.98}}, "dipole_e_Å": -0.03}, {"state": "the leaving gas", "is": "a molecule of NHF₂", "lengths_Å": {"N73–H64": 1.03}, "stiff_vibrations_per_cm": [1336, 1450, 3296], "bonded_neighbours_Å": {"H64": "N73 1.03", "N73": "H64 1.03, F74 1.40, F75 1.40"}, "hirshfeld_charges_e": {"H64": 0.13, "N73": 0.05}, "homo_lumo_gap_eV": {"r²SCAN+rVV10": 6.85, "HSE06-D3(BJ)": 8.13}}]}, "structures": {"about": "Positions in Å of the reacting groups and the atoms that hold them, with the vacuum along +z. The minima and saddles are r²SCAN+rVV10's. The slab is periodic in its plane, so two bonded atoms may be printed a cell apart.", "the path's start": "Ge37 2.00 8.08 14.05; Ge39 4.00 4.62 14.06; Ge40 6.00 8.08 14.08; Ge46 3.99 6.93 14.84; H64 3.94 6.92 16.39; N73 5.47 7.05 18.72; F74 5.99 8.07 18.00; F75 5.98 5.95 18.12", "the saddle": "Ge37 1.99 8.09 14.06; Ge39 4.01 4.61 14.06; Ge40 6.00 8.09 14.07; Ge46 3.99 6.93 14.81; H64 4.07 6.91 16.48; N73 4.60 6.87 17.86; F74 5.46 7.95 17.79; F75 5.46 5.79 17.72", "the path's end": "Ge37 1.99 8.08 14.06; Ge39 4.01 4.60 14.07; Ge40 6.00 8.07 14.09; Ge46 3.99 6.92 14.83; H64 4.33 6.93 17.32; N73 4.98 6.88 18.13; F74 5.77 8.01 17.84; F75 5.79 5.81 17.69"}, "run_times": ["search for the step's paths with the learned potential PET-MAD and D3(BJ) (75 atoms): 635 s on 16 vCPUs (AMD EPYC).", "starts for a second search with the learned potential PET-MAD and D3(BJ) (75 atoms): 166 s on 8 vCPUs (AMD EPYC).", "searches for saddles and their ends with a learned potential, and not DFT (75 atoms): 31 s on one shared H100.", "single points on a second search's paths with the learned potential PET-MAD and D3(BJ) (75 atoms): 46 s on 4 vCPUs (Intel Xeon).", "search for the lowest product with the learned potential PET-MAD and D3(BJ) (75 atoms): 72 s on 16 vCPUs (AMD EPYC).", "first guesses at the step's saddles with the learned potential PET-MAD and D3(BJ) (75 atoms): 184 s on 16 vCPUs (AMD EPYC).", "relaxations with a learned potential, and not DFT (71 atoms): 2 s on one shared H100.", "checks of the proposed structures with the learned potential PET-MAD and D3(BJ) (75 atoms): 31 s on 8 vCPUs (AMD EPYC).", "single points of a molecule or a capped cluster in HSE06-D3(BJ), ωB97M-V, r²SCAN+rVV10, in a triple-zeta basis, in PySCF, 7 runs (3 to 17 atoms): 21 to 454 s each on 8 vCPUs (AMD EPYC, Intel Xeon)."]}